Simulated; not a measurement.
{"formula": "IrPt5", "space_group": "C2/m", "property": "Bader charges", "method": {"name": "r²SCAN, with Bader's analysis of the density", "program": "our DFT code", "known_error": "In our tests on over 100 crystals, our DFT code's and VASP's mean charges of an element differed by 0.01 e in the median, and by about 0.3 e at most, in perchlorates, where our DFT code's match a calculation with all the electrons."}, "notes": ["A Bader charge is not an oxidation state: in a salt it's usually smaller, and in an alloy it also counts how the atoms share the space.", "Our own script averages the atoms' charges, and gives any maximum of the density on a bond between two like atoms of a non-metal or metalloid to those atoms.", "Electrons between the atoms, as in an electride, count as an atom's unless the density has a maximum there.", "The values leave out spin–orbit coupling."], "values": {"mean_charges_e": {"Ir": 0.16, "Pt": -0.03}, "mean_basin_volumes_Å3": {"Ir": 14.7, "Pt": 15.2}}, "structure": {"cell": {"a": 9.191, "b": 2.774, "c": 7.856, "beta": 115.17}, "sites": [["Ir", "2a", 0, 0, 0], ["Pt", "2c", 0, 0, 0.5], ["Pt", "4i", 0.3315, 0, 0.6715], ["Pt", "4i", 0.3374, 0, 0.163]], "relaxed_in": "r²SCAN", "starting_structure": "a calculated one from the Alexandria database"}, "ground_state": {"method": "r²SCAN", "program": "our DFT code", "energy_above_hull_meV_per_atom": 40, "magnetic_order": "none"}, "run_times": {"this_property": ["Our DFT code, r²SCAN single point with Bader charges (6 atoms, 972 k-points): 32 s on 4 vCPUs (Intel Xeon)."]}}